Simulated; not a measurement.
{"formula": "MgIrGa", "space_group": "I4mm", "property": "electric field gradients and quadrupole couplings", "method": {"name": "r²SCAN", "program": "dft", "known_error": "These runs use's own PAW data, which differ from the ground state's."}, "notes": ["The gradients are for atoms at rest. Vzz is the tensor's principal value of largest size. A coupling is the size of eQVzz/h, for the isotope's tabulated quadrupole moment Q (Stone, IAEA, INDC(NDS)-0833, 2021).", "Spin–orbit coupling is left out, which can move the gradients at and beside Ir. In our tests it moved some heavy elements' by next to nothing, and Bi's in Bi₂Se₃ by over half."], "caution": "Some of these results are doubtful; see the notes after them.", "values": {"sites": {"Mg": {"Vzz_1e21_V_per_m2": -0.37, "asymmetry": 0.0, "isotope": "25Mg", "quadrupole_coupling_size_MHz": 1.77, "highest_NQR_line_MHz": 0.53}, "Ir": {"Vzz_1e21_V_per_m2": -15.7, "asymmetry": 0.0, "Vzz_axis": "along c", "isotope": "191Ir", "quadrupole_coupling_size_MHz": 310, "highest_NQR_line_MHz": 155}, "Ga": {"Vzz_1e21_V_per_m2": -1.66, "asymmetry": 0.0, "isotope": "69Ga", "quadrupole_coupling_size_MHz": 6.86, "highest_NQR_line_MHz": 3.43}}}, "structure": {"cell": {"a": 3.162, "c": 9.08}, "sites": [["Mg", "2a", 0, 0, 0], ["Ir", "2a", 0, 0, 0.3264], ["Ga", "2a", 0, 0, 0.6843]], "relaxed_in": "r²SCAN", "starting_structure": "a calculated one from the Alexandria database"}, "ground_state": {"method": "r²SCAN", "program": "dft", "energy_above_hull_meV_per_atom": null, "magnetic_order": "none"}, "notes_on_the_results": {"notes": ["By Löwdin's projections in the DFT code, Ir's d orbitals hold 8.30 electrons, and dxy + dx²−y² − (dxz + dyz)/2 − dz² is −0.20, with z along the axis of Vzz. These counts move charge from anions to cations, so they compare only between sites with like neighbours, and to about 0.03 electron. A positive imbalance makes Vzz more positive, but uneven p orbitals, which aren't counted, often outweigh it.", "The gradient at Ir is less sure than the known error says.", "At Mg and Ga, a coarser mesh of k-points may change the gradient by up to a quarter, or by 0.04 × 10²¹ V/m² where it is small.", "The remaining notes are on the crystal's structure and ground state.", "We don't give the energy above the hull, which is in doubt."]}, "run_times": {"this_property": ["r²SCAN single point with electric field gradients (3 atoms, 23,328 k-points): 90 s on 4 vCPUs (Intel Xeon).", "r²SCAN single point with electric field gradients on a coarser k-mesh as a check (3 atoms, 9,000 k-points): 33 s on 4 vCPUs (Intel Xeon).", "r²SCAN single point (3 atoms, 4,500 k-points): 20 s on 4 vCPUs (AMD EPYC).", "Together these used 9.5 vCPU-minutes."]}}